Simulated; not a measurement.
{"formula": "Sr2CrPt3As4", "space_group": "P-4m2", "property": "relaxed structure and formation energy", "method": {"name": "r²SCAN", "program": "our DFT code", "known_error": "On magnetic metals in our tests, it missed measured formation enthalpies by 0.08 eV per atom and volumes by 2% on average. Its competing phases and elements may have used any of our builds. Put on one zero, their energies agreed within 0.13 meV per atom in nine of ten, but about one magnetic run in fifty ended in another state."}, "notes": ["A learned potential took the relaxation's first steps, and DFT finished it. No distortion of lower symmetry was looked for, except any that an order of spins or orbitals brings, so the crystal may be unstable against one.", "The values with spin–orbit coupling rest on a further run, with no atom moved and the spins started along c. All the others leave it out. In our tests on six compounds, our DFT code and VASP differed by 0.01 eV per atom on average in the coupling's effect on the formation energy.", "The hull is built from a list of measured and predicted phases of these elements, in the same method. Most of those were relaxed by a learned potential and then loosely by DFT, which in a few left the potential's cell as it was.", "In our tests the cohesive energies of 22 transition metals missed by 0.4 eV per atom on average, and a compound carries its elements' errors in proportion.", "The states at the Fermi level are averaged over about 0.1 eV.", "A label such as Pt1 counts that element's sites, in the structure's order.", "Our list of phases has no other structure of this formula, so none was compared.", "r²SCAN puts the magnetic metals Cr, Fe and Co too low in energy beside many of their compounds, so one that has been made can seem unstable, most of all where that element is among its competing phases. In our tests, the formation energies of CoSb, Co₂P, Zr₂Co, HfCo₂, FeGe, FeSi and Cr₃Si lay about 0.1 to 0.2 eV per atom above measured ones, but those of Pt's alloys with Cr or Fe (CrPt₃, FePt, FePt₃ and Fe₃Pt) lay about as far below.", "r²SCAN can give a metal moments that are too large, or that the real one lacks, and can choose the wrong order."], "caution": "Some of these results are doubtful; see the notes after them.", "structure": {"cell": {"a": 4.399, "c": 10.356}, "sites": [["Sr", "2g", 0, 0.5, 0.2555], ["Cr", "1a", 0, 0, 0], ["Pt", "1b", 0.5, 0.5, 0], ["Pt", "2g", 0, 0.5, 0.6187], ["As", "1c", 0.5, 0.5, 0.5], ["As", "1d", 0, 0, 0.5], ["As", "2g", 0, 0.5, 0.863]], "relaxed_in": "r²SCAN", "before_relaxation": {"source": "a calculated one from the Alexandria database", "space_group": "P-4m2", "cell": {"a": 4.408, "c": 10.483}, "sites": [["Sr", "2g", 0, 0.5, 0.2541], ["Cr", "1a", 0, 0, 0], ["Pt", "1b", 0.5, 0.5, 0], ["Pt", "2g", 0, 0.5, 0.623], ["As", "1c", 0.5, 0.5, 0.5], ["As", "1d", 0, 0, 0.5], ["As", "2g", 0, 0.5, 0.8663]]}}, "values": {"formation_energy_eV_per_atom": -0.829, "energy_above_hull_meV_per_atom": 78, "cohesive_energy_eV_per_atom": 4.39, "band_gap_eV": 0.0, "states_at_fermi_level_per_eV_per_atom": 0.28, "unenhanced_sommerfeld_coefficient_mJ_per_K2_per_mol_of_atoms": 0.67, "density_g_per_cm3": 9.21, "volume_Å3_per_atom": 20.04, "magnetic_order": "antiferromagnetic", "kind_of_order_is_decided_in_this_method": true, "net_moment_μB_per_formula_unit": 0.0, "formation_energy_with_spin_orbit_eV_per_atom": -0.812, "band_gap_with_spin_orbit_eV": 0.0, "states_at_fermi_level_with_spin_orbit_per_eV_per_atom": 0.31, "dimensions_of_bonding": 3, "is_polar": false, "nearest_neighbours_Å": {"Pt–As": 2.52, "Cr–As": 2.62, "Sr–As": 3.34}, "neighbours": {"Sr": "8 As (4 at 3.34 and 4 at 3.35 Å)", "Cr": "4 As at 2.62 Å and 4 Pt at 3.11 Å [CrAs₄ tetrahedron, angles 107 to 114°]", "Pt1": "4 As at 2.62 Å and 4 Cr at 3.11 Å [PtAs₄ tetrahedron, angles 107 to 114°]", "Pt2": "5 As (4 at 2.52 and 1 at 2.53 Å) [distorted PtAs₅ square pyramid]", "As1 and As2": "4 Pt at 2.52 Å and 4 Sr at 3.35 Å", "As3": "3 Pt (1 at 2.53 and 2 at 2.62 Å), 2 Cr at 2.62 Å and 4 Sr at 3.34 Å"}, "shortest_distances_of_other_pairs_Å": {"Sr–Pt": 3.37, "Sr–Cr": 3.44, "Pt–Pt": 3.96}, "lowest_mixture_of_other_formulas": [{"formula": "SrPtAs", "space_group": "I4_1md", "share_of_atoms": 0.525, "formation_energy_eV_per_atom": -1.164, "structure_is_from": "Alexandria"}, {"formula": "SrPt4As6", "space_group": "C2/c", "share_of_atoms": 0.275, "formation_energy_eV_per_atom": -0.769, "structure_is_from": "the Materials Project"}, {"formula": "CrAs", "space_group": "P6_3/mmc", "share_of_atoms": 0.15, "formation_energy_eV_per_atom": -0.404, "structure_is_from": "the Materials Project"}, {"formula": "CrPt", "space_group": "P4/mmm", "share_of_atoms": 0.05, "formation_energy_eV_per_atom": -0.477, "structure_is_from": "the Materials Project"}], "energy_above_that_mixture_meV_per_atom": 78}, "notes_on_the_results": {"notes": ["Through its 8 As, Sr shares faces with 4 Sr and 5 Pt, edges with 4 Sr, 2 Cr and 2 Pt, and corners with 4 Sr, 4 Cr and 8 Pt. Through its 4 As, Cr shares edges with 4 Sr and 4 Pt, and corners with 8 Sr, 4 Cr (Cr–As–Cr 114°) and 4 Pt. Through its 4 As, Pt1 shares edges with 4 Sr and 4 Cr, and corners with 8 Sr and 8 Pt (Pt–As–Pt 114 to 123°). Through its 5 As, Pt2 shares faces with 5 Sr, edges with 4 Pt, and corners with 4 Sr, 2 Cr and 6 Pt (Pt–As–Pt 122 to 123°).", "The formation energy is relative to fcc Sr (ferromagnetic in r²SCAN, unlike the real metal; the moments lower that metal by about 8 meV per Sr atom), antiferromagnetic bcc Cr, fcc Pt and black As (not its usual form).", "In its magnetic order, a distortion shifts atoms by up to 0.03 Å, which is averaged out in the structure that is given.", "Its electrons could fill whole bands, but these overlap the next by at least 1.19 eV."]}, "run_times": {"relaxation_and_ground_state": ["The learned potential PET-OMat, first guess at the structure, which DFT may not use (10 atoms): 15 s on 4 vCPUs (AMD EPYC).", "Our DFT code, r²SCAN single point, 3 runs (10 atoms, spin-polarised): from 14 s (75 k-points) to 35 s (392 k-points, light settings) on 4 vCPUs (AMD EPYC), summing to 80 s.", "Our DFT code, r²SCAN single point, 10 runs (spin-polarised): from 14 s (10 atoms, 432 k-points) to 97 s (40 atoms, 98 k-points, light settings) on 16 vCPUs (AMD EPYC), summing to 6.1 min.", "Our DFT code, r²SCAN relaxation, 2 runs (spin-polarised, 5 steps): 18 s (10 atoms, 196 k-points) and 47 s (20 atoms, 108 k-points) on 16 vCPUs (AMD EPYC).", "Our DFT code, r²SCAN single point with band energies (20 atoms, 240 k-points, bands at 135 k-points, spin-polarised): 2.3 min on 16 vCPUs (AMD EPYC).", "Our DFT code, r²SCAN single point with density of states (20 atoms, 72 k-points, 576-point k-mesh for the density of states, spin-polarised): 73 s on 16 vCPUs (AMD EPYC).", "Our DFT code, r²SCAN+SOC single point with density of states (20 atoms, 72 k-points, 576-point k-mesh for the density of states): 3.0 min on 16 vCPUs (AMD EPYC).", "Together these used 3.8 vCPU-hours."]}}